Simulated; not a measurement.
{"material": "amorphous La₀.₈Mg₀.₂O₁.₄ on GaN", "family": "amorphous insulators on GaN and silicon carbide", "design": {"channel": "GaN", "host": "La", "guest": "Mg", "share": 0.2, "nitrogen": 0}, "what": "one periodic stack of partly crystallised La₀.₈Mg₀.₂O₁.₄ and GaN(0001), with two interfaces", "formula": "Ga120La32Mg8H18N120O65", "method": "Quenched from the melt with the learned potential PET-MAD, and partly relaxed in r²SCAN with the channel's inner planes held. The barriers use this stack's line-up, HSE06 edges for the channel, and dielectric-dependent PBE0 edges for the vibrating glass. The channel is two mirrored halves, whose backs are capped with hydrogen and face each other across a gap.", "check_against_measurements": {"summary": "Barriers for holes were compared with 18 photoemission values from three groups, mostly of simple oxides on GaN. A change of insulator within one group's values was 0.63 eV off, against 1.03 eV for predicting no change, but among the metal oxides alone it was hardly better than predicting no change. Barriers for electrons failed the same check (1.6 eV off, no better than no change), and oxynitrides, the interface's own dipole and the other properties are unchecked.", "properties": {"barrier for holes": {"bar": "missed, with an error in a change of 0.63 eV, where 0.5 was allowed and predicting no change gives 1.03", "least_change_taken_as_resolved": "0.65 eV"}}, "failed": {"barrier for electrons": "an error in a change of 1.63 eV, against a bar of 0.50 and 1.60 for predicting no change"}}, "known_limit": "Against 12 measured cases on GaN and SiC, ten of this method's conduction edges were within about 0.8 eV, as often high as low. MgO's was about 3 eV too low, and that of an oxide of Al and Ti 1.5 eV too high. So a change in the barrier for electrons between insulators was no better than predicting none.", "caveats": ["By our own rule, a cell is partly crystallised if its cations' strongest Bragg peak is over half a perfect crystal's. Glassy ones have 0.15 to 0.4 of it, and some lie between.", "The hybrid's gaps of these glasses can miss those of real films by about 2 eV either way. Silica's is 9.9 eV against a measured 8.9 (Afanas'ev and Stesmans, 2000), and MgO's barriers on GaN are 2.3 eV for holes and 0.1 for electrons, against a measured 1.2 and 2.8 (Supardan and colleagues, 2019)."], "against_photoemission": "This very pair wasn't compared. In the check's La₂O₃ on GaN, the barrier for holes is 0.97 eV below one group's measured value. This design may miss by another amount.", "quench_ps": 13.8, "partly_crystallised": true, "strongest_bragg_peak_of_the_cations": 0.619, "barriers_ev": {"electrons": 1.913, "holes": 0.126}, "r2scan_gap_at_one_k_point_ev": 1.752, "largest_force_left_ev_angstrom": 0.135, "structure_from_learned_potential": {"lattice_angstrom": [[9.567, 5.524, 0.0], [-9.567, 5.524, 0.0], [0.0, 0.0, 46.564]], "sites_fractional": [["Ga", 0.0018, 0.5025, 0.6056], ["Ga", 0.1807, 0.8559, 0.601], ["Ga", 0.9985, 0.0031, 0.6035], ["Ga", 0.1715, 0.3429, 0.6037], ["Ga", 0.3375, 0.6725, 0.5942], ["Ga", 0.3201, 0.1454, 0.601], ["Ga", 0.5023, 0.4984, 0.5939], ["Ga", 0.6699, 0.8297, 0.6024], ["Ga", 0.5085, 1.0, 0.6025], ["Ga", 0.6599, 0.3268, 0.605], ["Ga", 0.8399, 0.6672, 0.6048], ["Ga", 0.8376, 0.1711, 0.6051], ["N", 0.1697, 0.6759, 0.5908], ["N", 0.3498, 0.003, 0.5848], ["N", 0.1675, 0.1716, 0.5896], ["N", 0.3375, 0.5046, 0.5873], ["N", 0.5067, 0.8339, 0.5874], ["N", 0.4907, 0.3243, 0.5898], ["N", 0.6722, 0.6636, 0.5881], ["N", 0.8322, 0.0012, 0.5892], ["N", 0.6716, 0.1688, 0.5894], ["N", 0.8313, 0.4965, 0.5908], ["N", 0.0031, 0.8364, 0.5892], ["N", 0.004, 0.3386, 0.5897], ["Ga", 0.164, 0.6672, 0.5465], ["Ga", 0.3355, 0.0001, 0.5447], ["Ga", 0.1662, 0.1671, 0.5471], ["Ga", 0.3318, 0.4985, 0.5446], ["Ga", 0.5031, 0.8363, 0.5455], ["Ga", 0.4995, 0.3294, 0.5462], ["Ga", 0.6701, 0.6689, 0.5458], ["Ga", 0.8338, 0.0015, 0.5473], ["Ga", 0.668, 0.1671, 0.5475], ["Ga", 0.8326, 0.4992, 0.5482], ["Ga", 0.9997, 0.8339, 0.5471], ["Ga", 0.9992, 0.3333, 0.5477], ["N", 0.0, 0.5, 0.533], ["N", 0.1667, 0.8333, 0.533], ["N", 0.0, 0.0, 0.533], ["N", 0.1667, 0.3333, 0.533], ["N", 0.3333, 0.6667, 0.533], ["N", 0.3333, 0.1667, 0.533], ["N", 0.5, 0.5, 0.533], ["N", 0.6667, 0.8333, 0.533], ["N", 0.5, 0.0, 0.533], ["N", 0.6667, 0.3333, 0.533], ["N", 0.8333, 0.6667, 0.533], ["N", 0.8333, 0.1667, 0.533], ["Ga", 0.0, 0.5, 0.491], ["Ga", 0.1667, 0.8333, 0.491], ["Ga", 0.0, 0.0, 0.491], ["Ga", 0.1667, 0.3333, 0.491], ["Ga", 0.3333, 0.6667, 0.491], ["Ga", 0.3333, 0.1667, 0.491], ["Ga", 0.5, 0.5, 0.491], ["Ga", 0.6667, 0.8333, 0.491], ["Ga", 0.5, 0.0, 0.491], ["Ga", 0.6667, 0.3333, 0.491], ["Ga", 0.8333, 0.6667, 0.491], ["Ga", 0.8333, 0.1667, 0.491], ["N", 0.1667, 0.6667, 0.4773], ["N", 0.3333, 1.0, 0.4773], ["N", 0.1667, 0.1667, 0.4773], ["N", 0.3333, 0.5, 0.4773], ["N", 0.5, 0.8333, 0.4773], ["N", 0.5, 0.3333, 0.4773], ["N", 0.6667, 0.6667, 0.4773], ["N", 0.8333, 1.0, 0.4773], ["N", 0.6667, 0.1667, 0.4773], ["N", 0.8333, 0.5, 0.4773], ["N", 0.0, 0.8333, 0.4773], ["N", 1.0, 0.3333, 0.4773], ["Ga", 0.1667, 0.6667, 0.4352], ["Ga", 0.3333, 1.0, 0.4352], ["Ga", 0.1667, 0.1667, 0.4352], ["Ga", 0.3333, 0.5, 0.4352], ["Ga", 0.5, 0.8333, 0.4352], ["Ga", 0.5, 0.3333, 0.4352], ["Ga", 0.6667, 0.6667, 0.4352], ["Ga", 0.8333, 1.0, 0.4352], ["Ga", 0.6667, 0.1667, 0.4352], ["Ga", 0.8333, 0.5, 0.4352], ["Ga", 0.0, 0.8333, 0.4352], ["Ga", 1.0, 0.3333, 0.4352], ["N", 0.0, 0.5, 0.4215], ["N", 0.1667, 0.8333, 0.4215], ["N", 0.0, 0.0, 0.4215], ["N", 0.1667, 0.3333, 0.4215], ["N", 0.3333, 0.6667, 0.4215], ["N", 0.3333, 0.1667, 0.4215], ["N", 0.5, 0.5, 0.4215], ["N", 0.6667, 0.8333, 0.4215], ["N", 0.5, 0.0, 0.4215], ["N", 0.6667, 0.3333, 0.4215], ["N", 0.8333, 0.6667, 0.4215], ["N", 0.8333, 0.1667, 0.4215], ["Ga", 0.0, 0.5, 0.3795], ["Ga", 0.1667, 0.8333, 0.3795], ["Ga", 0.0, 0.0, 0.3795], ["Ga", 0.1667, 0.3333, 0.3795], ["Ga", 0.3333, 0.6667, 0.3795], ["Ga", 0.3333, 0.1667, 0.3795], ["Ga", 0.5, 0.5, 0.3795], ["Ga", 0.6667, 0.8333, 0.3795], ["Ga", 0.5, 0.0, 0.3795], ["Ga", 0.6667, 0.3333, 0.3795], ["Ga", 0.8333, 0.6667, 0.3795], ["Ga", 0.8333, 0.1667, 0.3795], ["N", 0.1667, 0.6667, 0.3657], ["N", 0.3333, 1.0, 0.3657], ["N", 0.1667, 0.1667, 0.3657], ["N", 0.3333, 0.5, 0.3657], ["N", 0.5, 0.8333, 0.3657], ["N", 0.5, 0.3333, 0.3657], ["N", 0.6667, 0.6667, 0.3657], ["N", 0.8333, 1.0, 0.3657], ["N", 0.6667, 0.1667, 0.3657], ["N", 0.8333, 0.5, 0.3657], ["N", 0.0, 0.8333, 0.3657], ["N", 1.0, 0.3333, 0.3657], ["H", 0.3333, 1.0, 0.3438], ["H", 0.1667, 0.1667, 0.3438], ["H", 0.3333, 0.5, 0.3438], ["H", 0.5, 0.8333, 0.3438], ["H", 0.6667, 0.6667, 0.3438], ["H", 0.6667, 0.1667, 0.3438], ["H", 0.8333, 0.5, 0.3438], ["H", 0.0, 0.8333, 0.3438], ["H", 1.0, 0.3333, 0.3438], ["Ga", 0.0004, 0.5012, 0.9977], ["Ga", 0.1651, 0.8306, 0.9993], ["Ga", 0.9978, 0.9967, 0.0096], ["Ga", 0.1661, 0.3325, 0.9999], ["Ga", 0.3299, 0.6618, 0.0002], ["Ga", 0.3331, 0.1655, 0.9981], ["Ga", 0.4984, 0.4968, 0.9989], ["Ga", 0.6646, 0.8322, 0.9985], ["Ga", 0.5028, 0.0016, 0.0098], ["Ga", 0.6667, 0.3342, 0.9996], ["Ga", 0.8316, 0.6674, 0.9982], ["Ga", 0.8369, 0.1673, 0.9967], ["N", 0.1648, 0.6654, 0.0136], ["N", 0.3326, 0.9995, 0.0136], ["N", 0.1672, 0.1647, 0.0142], ["N", 0.3331, 0.4976, 0.0138], ["N", 0.4983, 0.8311, 0.0143], ["N", 0.4975, 0.3295, 0.0134], ["N", 0.6651, 0.6667, 0.0131], ["N", 0.831, 1.0, 0.0135], ["N", 0.6723, 0.1682, 0.0138], ["N", 0.8337, 0.5018, 0.0128], ["N", 0.0002, 0.8305, 0.0145], ["N", 0.9985, 0.3333, 0.0127], ["Ga", 0.1659, 0.6656, 0.0554], ["Ga", 0.3307, 0.0002, 0.0566], ["Ga", 0.1692, 0.1692, 0.0567], ["Ga", 0.3339, 0.4997, 0.0556], ["Ga", 0.4994, 0.8301, 0.0568], ["Ga", 0.5001, 0.3334, 0.0553], ["Ga", 0.6666, 0.6661, 0.0551], ["Ga", 0.8303, 0.0003, 0.0564], ["Ga", 0.6705, 0.1701, 0.0566], ["Ga", 0.8343, 0.5008, 0.055], ["Ga", 0.9996, 0.8299, 0.0568], ["Ga", 0.9999, 0.334, 0.0549], ["N", 0.0, 0.5, 0.0695], ["N", 0.1667, 0.8333, 0.0695], ["N", 0.0, 0.0, 0.0695], ["N", 0.1667, 0.3333, 0.0695], ["N", 0.3333, 0.6667, 0.0695], ["N", 0.3333, 0.1667, 0.0695], ["N", 0.5, 0.5, 0.0695], ["N", 0.6667, 0.8333, 0.0695], ["N", 0.5, 0.0, 0.0695], ["N", 0.6667, 0.3333, 0.0695], ["N", 0.8333, 0.6667, 0.0695], ["N", 0.8333, 0.1667, 0.0695], ["Ga", 0.0, 0.5, 0.1116], ["Ga", 0.1667, 0.8333, 0.1116], ["Ga", 0.0, 0.0, 0.1116], ["Ga", 0.1667, 0.3333, 0.1116], ["Ga", 0.3333, 0.6667, 0.1116], ["Ga", 0.3333, 0.1667, 0.1116], ["Ga", 0.5, 0.5, 0.1116], ["Ga", 0.6667, 0.8333, 0.1116], ["Ga", 0.5, 0.0, 0.1116], ["Ga", 0.6667, 0.3333, 0.1116], ["Ga", 0.8333, 0.6667, 0.1116], ["Ga", 0.8333, 0.1667, 0.1116], ["N", 0.1667, 0.6667, 0.1253], ["N", 0.3333, 1.0, 0.1253], ["N", 0.1667, 0.1667, 0.1253], ["N", 0.3333, 0.5, 0.1253], ["N", 0.5, 0.8333, 0.1253], ["N", 0.5, 0.3333, 0.1253], ["N", 0.6667, 0.6667, 0.1253], ["N", 0.8333, 1.0, 0.1253], ["N", 0.6667, 0.1667, 0.1253], ["N", 0.8333, 0.5, 0.1253], ["N", 0.0, 0.8333, 0.1253], ["N", 1.0, 0.3333, 0.1253], ["Ga", 0.1667, 0.6667, 0.1673], ["Ga", 0.3333, 1.0, 0.1673], ["Ga", 0.1667, 0.1667, 0.1673], ["Ga", 0.3333, 0.5, 0.1673], ["Ga", 0.5, 0.8333, 0.1673], ["Ga", 0.5, 0.3333, 0.1673], ["Ga", 0.6667, 0.6667, 0.1673], ["Ga", 0.8333, 1.0, 0.1673], ["Ga", 0.6667, 0.1667, 0.1673], ["Ga", 0.8333, 0.5, 0.1673], ["Ga", 0.0, 0.8333, 0.1673], ["Ga", 1.0, 0.3333, 0.1673], ["N", 0.0, 0.5, 0.1811], ["N", 0.1667, 0.8333, 0.1811], ["N", 0.0, 0.0, 0.1811], ["N", 0.1667, 0.3333, 0.1811], ["N", 0.3333, 0.6667, 0.1811], ["N", 0.3333, 0.1667, 0.1811], ["N", 0.5, 0.5, 0.1811], ["N", 0.6667, 0.8333, 0.1811], ["N", 0.5, 0.0, 0.1811], ["N", 0.6667, 0.3333, 0.1811], ["N", 0.8333, 0.6667, 0.1811], ["N", 0.8333, 0.1667, 0.1811], ["Ga", 0.0, 0.5, 0.2231], ["Ga", 0.1667, 0.8333, 0.2231], ["Ga", 0.0, 0.0, 0.2231], ["Ga", 0.1667, 0.3333, 0.2231], ["Ga", 0.3333, 0.6667, 0.2231], ["Ga", 0.3333, 0.1667, 0.2231], ["Ga", 0.5, 0.5, 0.2231], ["Ga", 0.6667, 0.8333, 0.2231], ["Ga", 0.5, 0.0, 0.2231], ["Ga", 0.6667, 0.3333, 0.2231], ["Ga", 0.8333, 0.6667, 0.2231], ["Ga", 0.8333, 0.1667, 0.2231], ["N", 0.1667, 0.6667, 0.2369], ["N", 0.3333, 1.0, 0.2369], ["N", 0.1667, 0.1667, 0.2369], ["N", 0.3333, 0.5, 0.2369], ["N", 0.5, 0.8333, 0.2369], ["N", 0.5, 0.3333, 0.2369], ["N", 0.6667, 0.6667, 0.2369], ["N", 0.8333, 1.0, 0.2369], ["N", 0.6667, 0.1667, 0.2369], ["N", 0.8333, 0.5, 0.2369], ["N", 0.0, 0.8333, 0.2369], ["N", 1.0, 0.3333, 0.2369], ["H", 0.3333, 1.0, 0.2588], ["H", 0.1667, 0.1667, 0.2588], ["H", 0.3333, 0.5, 0.2588], ["H", 0.5, 0.8333, 0.2588], ["H", 0.6667, 0.6667, 0.2588], ["H", 0.6667, 0.1667, 0.2588], ["H", 0.8333, 0.5, 0.2588], ["H", 0.0, 0.8333, 0.2588], ["H", 1.0, 0.3333, 0.2588], ["O", 0.1628, 0.3097, 0.9613], ["Mg", 0.6049, 0.1655, 0.8746], ["La", 0.4802, 0.6995, 0.7428], ["O", 0.6134, 0.2984, 0.6432], ["O", 0.4825, 0.0315, 0.8447], ["O", 0.5505, 0.0885, 0.9149], ["La", 0.4215, 0.0875, 0.6706], ["O", 0.6285, 0.8847, 0.8362], ["La", 0.7201, 0.9996, 0.9191], ["O", 0.6151, 0.0881, 0.7917], ["O", 0.2903, 0.7243, 0.8441], ["O", 0.0286, 0.7506, 0.8604], ["O", 0.508, 0.7201, 0.6946], ["La", 0.3021, 0.2584, 0.7337], ["O", 0.5014, 0.2675, 0.8783], ["O", 0.95, 0.7305, 0.7546], ["O", 0.9972, 0.0191, 0.6423], ["Mg", 0.1033, 0.6033, 0.863], ["O", 0.0759, 0.1009, 0.7482], ["O", 0.7555, 0.5035, 0.9088], ["O", 0.9916, 0.1278, 0.8479], ["O", 0.2322, 0.77, 0.9051], ["O", 0.3146, 0.1475, 0.9588], ["La", 0.4815, 0.1984, 0.8104], ["La", 0.0783, 0.1209, 0.7988], ["O", 0.4969, 0.311, 0.7646], ["O", 0.019, 0.5226, 0.6445], ["O", 0.168, 0.0362, 0.8943], ["O", 0.4713, 0.6502, 0.8033], ["O", 0.7134, 0.2935, 0.8355], ["La", 0.2745, 0.9325, 0.868], ["O", 0.2265, 0.3937, 0.708], ["Mg", 0.0181, 0.2966, 0.8753], ["La", 0.0926, 0.0916, 0.9369], ["Mg", 0.8523, 0.3895, 0.8029], ["O", 0.5027, 0.4887, 0.9597], ["O", 0.8756, 0.8654, 0.8046], ["Mg", 0.4795, 0.473, 0.7893], ["O", 0.2049, 0.3978, 0.6414], ["La", 0.498, 0.3022, 0.9294], ["Mg", 0.8114, 0.7945, 0.7645], ["O", 0.0211, 0.5291, 0.8233], ["O", 0.2271, 0.1156, 0.6897], ["O", 0.8557, 0.8615, 0.6944], ["La", 0.2898, 0.2735, 0.8668], ["La", 0.681, 0.9724, 0.6714], ["La", 0.1913, 0.7852, 0.7419], ["La", 0.3859, 0.875, 0.9399], ["O", 0.7039, 0.4785, 0.699], ["Mg", 0.9063, 0.0039, 0.7248], ["O", 0.0324, 0.4722, 0.896], ["O", 0.8414, 0.1799, 0.6447], ["O", 0.4477, 0.8858, 0.7484], ["La", 0.0476, 0.8691, 0.6697], ["O", 0.0039, 0.5083, 0.9578], ["O", 0.6526, 0.8463, 0.96], ["O", 0.2277, 0.8196, 0.6889], ["O", 0.484, 0.4018, 0.8282], ["La", 0.6941, 0.4833, 0.8571], ["O", 0.433, 0.484, 0.9], ["O", 0.2415, 0.0973, 0.83], ["O", 0.8478, 0.7002, 0.9596], ["O", 0.9772, 0.2683, 0.7959], ["O", 0.2153, 0.6014, 0.7585], ["La", 0.434, 0.8621, 0.8051], ["O", 0.3306, 0.665, 0.961], ["La", 0.0055, 0.6855, 0.9275], ["O", 0.2338, 0.8731, 0.7885], ["O", 0.8372, 0.1592, 0.9573], ["La", 0.2332, 0.4806, 0.9281], ["La", 0.0787, 0.2138, 0.6716], ["O", 0.2697, 0.3588, 0.7772], ["La", 0.0029, 0.7266, 0.8071], ["O", 0.869, 0.9044, 0.9123], ["La", 0.6736, 0.0926, 0.745], ["La", 0.6714, 0.6499, 0.6766], ["La", 0.9355, 0.9071, 0.8665], ["La", 0.813, 0.3722, 0.6748], ["O", 0.8292, 0.3427, 0.7587], ["O", 0.7855, 0.5296, 0.8013], ["O", 0.8506, 0.681, 0.6439], ["La", 0.7733, 0.1127, 0.8305], ["O", 0.1708, 0.8388, 0.96], ["O", 0.7006, 0.6973, 0.8571], ["O", 0.235, 0.9949, 0.6319], ["O", 0.0277, 0.4977, 0.7044], ["Mg", 0.6767, 0.7567, 0.8181], ["La", 0.2035, 0.4966, 0.8083], ["La", 0.46, 0.6683, 0.8655], ["O", 0.6645, 0.3182, 0.9608], ["O", 0.1172, 0.2539, 0.9051], ["La", 0.215, 0.5947, 0.6759], ["O", 0.5016, 0.9711, 0.6413], ["O", 0.7371, 0.9127, 0.7486], ["La", 0.6522, 0.6664, 0.9305], ["O", 0.801, 0.1853, 0.8821], ["O", 0.8965, 0.1618, 0.7081], ["O", 0.6165, 0.1297, 0.6961], ["La", 0.8327, 0.338, 0.9278], ["O", 0.6463, 0.793, 0.6404], ["La", 0.7396, 0.4894, 0.7494], ["O", 0.5249, 0.7906, 0.9068], ["O", 0.6265, 0.6185, 0.7606], ["O", 0.2119, 0.4341, 0.855], ["La", 0.0455, 0.3647, 0.7422]]}, "structure_after_r2scan": {"lattice_angstrom": [[9.567, 5.524, 0.0], [-9.567, 5.524, 0.0], [0.0, 0.0, 46.564]], "sites_fractional": [["Ga", 0.0005, 0.5015, 0.6064], ["Ga", 0.179, 0.8558, 0.6016], ["Ga", 0.9976, 0.0035, 0.6038], ["Ga", 0.1726, 0.3441, 0.6039], ["Ga", 0.3377, 0.673, 0.5953], ["Ga", 0.3196, 0.1461, 0.6017], ["Ga", 0.5014, 0.4985, 0.595], ["Ga", 0.668, 0.8301, 0.6027], ["Ga", 0.5068, 0.0005, 0.6027], ["Ga", 0.6605, 0.328, 0.6055], ["Ga", 0.8382, 0.6662, 0.6051], ["Ga", 0.8371, 0.1721, 0.6047], ["N", 0.169, 0.6755, 0.5909], ["N", 0.3476, 0.003, 0.5851], ["N", 0.1669, 0.1718, 0.5896], ["N", 0.3375, 0.5055, 0.5871], ["N", 0.5054, 0.8347, 0.5872], ["N", 0.4904, 0.3248, 0.5898], ["N", 0.6711, 0.664, 0.5883], ["N", 0.831, 0.0012, 0.5891], ["N", 0.6705, 0.1694, 0.5893], ["N", 0.8316, 0.4969, 0.5906], ["N", 0.0018, 0.8365, 0.5894], ["N", 0.0047, 0.3391, 0.5896], ["Ga", 0.164, 0.6674, 0.5471], ["Ga", 0.3355, 0.0002, 0.5451], ["Ga", 0.1661, 0.1672, 0.5475], ["Ga", 0.332, 0.4988, 0.545], ["Ga", 0.5026, 0.8361, 0.5458], ["Ga", 0.4993, 0.3295, 0.5467], ["Ga", 0.6698, 0.6686, 0.5463], ["Ga", 0.8335, 0.0014, 0.5476], ["Ga", 0.6678, 0.1673, 0.5477], ["Ga", 0.8328, 0.4992, 0.5485], ["Ga", 0.9993, 0.8338, 0.5475], ["Ga", 0.9995, 0.3336, 0.5479], ["N", 0.0, 0.5, 0.533], ["N", 0.1667, 0.8333, 0.533], ["N", 0.0, 0.0, 0.533], ["N", 0.1667, 0.3333, 0.533], ["N", 0.3333, 0.6667, 0.533], ["N", 0.3333, 0.1667, 0.533], ["N", 0.5, 0.5, 0.533], ["N", 0.6667, 0.8333, 0.533], ["N", 0.5, 0.0, 0.533], ["N", 0.6667, 0.3333, 0.533], ["N", 0.8333, 0.6667, 0.533], ["N", 0.8333, 0.1667, 0.533], ["Ga", 0.0, 0.5, 0.491], ["Ga", 0.1667, 0.8333, 0.491], ["Ga", 0.0, 0.0, 0.491], ["Ga", 0.1667, 0.3333, 0.491], ["Ga", 0.3333, 0.6667, 0.491], ["Ga", 0.3333, 0.1667, 0.491], ["Ga", 0.5, 0.5, 0.491], ["Ga", 0.6667, 0.8333, 0.491], ["Ga", 0.5, 0.0, 0.491], ["Ga", 0.6667, 0.3333, 0.491], ["Ga", 0.8333, 0.6667, 0.491], ["Ga", 0.8333, 0.1667, 0.491], ["N", 0.1667, 0.6667, 0.4773], ["N", 0.3333, 1.0, 0.4773], ["N", 0.1667, 0.1667, 0.4773], ["N", 0.3333, 0.5, 0.4773], ["N", 0.5, 0.8333, 0.4773], ["N", 0.5, 0.3333, 0.4773], ["N", 0.6667, 0.6667, 0.4773], ["N", 0.8333, 1.0, 0.4773], ["N", 0.6667, 0.1667, 0.4773], ["N", 0.8333, 0.5, 0.4773], ["N", 0.0, 0.8333, 0.4773], ["N", 1.0, 0.3333, 0.4773], ["Ga", 0.1667, 0.6667, 0.4352], ["Ga", 0.3333, 1.0, 0.4352], ["Ga", 0.1667, 0.1667, 0.4352], ["Ga", 0.3333, 0.5, 0.4352], ["Ga", 0.5, 0.8333, 0.4352], ["Ga", 0.5, 0.3333, 0.4352], ["Ga", 0.6667, 0.6667, 0.4352], ["Ga", 0.8333, 1.0, 0.4352], ["Ga", 0.6667, 0.1667, 0.4352], ["Ga", 0.8333, 0.5, 0.4352], ["Ga", 0.0, 0.8333, 0.4352], ["Ga", 1.0, 0.3333, 0.4352], ["N", 0.0, 0.5, 0.4215], ["N", 0.1667, 0.8333, 0.4215], ["N", 0.0, 0.0, 0.4215], ["N", 0.1667, 0.3333, 0.4215], ["N", 0.3333, 0.6667, 0.4215], ["N", 0.3333, 0.1667, 0.4215], ["N", 0.5, 0.5, 0.4215], ["N", 0.6667, 0.8333, 0.4215], ["N", 0.5, 0.0, 0.4215], ["N", 0.6667, 0.3333, 0.4215], ["N", 0.8333, 0.6667, 0.4215], ["N", 0.8333, 0.1667, 0.4215], ["Ga", 0.0, 0.5, 0.3795], ["Ga", 0.1667, 0.8333, 0.3795], ["Ga", 0.0, 0.0, 0.3795], ["Ga", 0.1667, 0.3333, 0.3795], ["Ga", 0.3333, 0.6667, 0.3795], ["Ga", 0.3333, 0.1667, 0.3795], ["Ga", 0.5, 0.5, 0.3795], ["Ga", 0.6667, 0.8333, 0.3795], ["Ga", 0.5, 0.0, 0.3795], ["Ga", 0.6667, 0.3333, 0.3795], ["Ga", 0.8333, 0.6667, 0.3795], ["Ga", 0.8333, 0.1667, 0.3795], ["N", 0.1667, 0.6667, 0.3657], ["N", 0.3333, 1.0, 0.3657], ["N", 0.1667, 0.1667, 0.3657], ["N", 0.3333, 0.5, 0.3657], ["N", 0.5, 0.8333, 0.3657], ["N", 0.5, 0.3333, 0.3657], ["N", 0.6667, 0.6667, 0.3657], ["N", 0.8333, 1.0, 0.3657], ["N", 0.6667, 0.1667, 0.3657], ["N", 0.8333, 0.5, 0.3657], ["N", 0.0, 0.8333, 0.3657], ["N", 1.0, 0.3333, 0.3657], ["H", 0.3333, 1.0, 0.3438], ["H", 0.1667, 0.1667, 0.3438], ["H", 0.3333, 0.5, 0.3438], ["H", 0.5, 0.8333, 0.3438], ["H", 0.6667, 0.6667, 0.3438], ["H", 0.6667, 0.1667, 0.3438], ["H", 0.8333, 0.5, 0.3438], ["H", 0.0, 0.8333, 0.3438], ["H", 1.0, 0.3333, 0.3438], ["Ga", 0.9976, 0.5008, 0.9972], ["Ga", 0.1639, 0.8301, 0.9984], ["Ga", 0.9972, 0.9967, 0.0092], ["Ga", 0.1649, 0.3326, 0.9994], ["Ga", 0.3285, 0.6608, 0.9992], ["Ga", 0.3313, 0.1652, 0.9995], ["Ga", 0.4968, 0.4954, 0.9991], ["Ga", 0.6632, 0.831, 0.9984], ["Ga", 0.5019, 0.0015, 0.0087], ["Ga", 0.6633, 0.3334, 0.9997], ["Ga", 0.8289, 0.6666, 0.9983], ["Ga", 0.8356, 0.1679, 0.9971], ["N", 0.1635, 0.6649, 0.0133], ["N", 0.3312, 0.9975, 0.0139], ["N", 0.1651, 0.1653, 0.0148], ["N", 0.3317, 0.4976, 0.0138], ["N", 0.4968, 0.8306, 0.014], ["N", 0.496, 0.3292, 0.0144], ["N", 0.6631, 0.666, 0.0135], ["N", 0.83, 0.9994, 0.0136], ["N", 0.6706, 0.1679, 0.0141], ["N", 0.8314, 0.501, 0.0129], ["N", 0.9995, 0.8305, 0.0144], ["N", 0.9978, 0.3341, 0.0129], ["Ga", 0.1657, 0.6654, 0.0548], ["Ga", 0.3308, 0.9996, 0.0562], ["Ga", 0.1687, 0.1693, 0.0566], ["Ga", 0.3336, 0.4997, 0.0552], ["Ga", 0.4991, 0.8302, 0.0562], ["Ga", 0.5, 0.3336, 0.0555], ["Ga", 0.6662, 0.666, 0.0549], ["Ga", 0.8302, 0.0003, 0.056], ["Ga", 0.6699, 0.1697, 0.0562], ["Ga", 0.8339, 0.5006, 0.0546], ["Ga", 0.9997, 0.83, 0.0564], ["Ga", 1.0, 0.3344, 0.0546], ["N", 0.0, 0.5, 0.0695], ["N", 0.1667, 0.8333, 0.0695], ["N", 0.0, 0.0, 0.0695], ["N", 0.1667, 0.3333, 0.0695], ["N", 0.3333, 0.6667, 0.0695], ["N", 0.3333, 0.1667, 0.0695], ["N", 0.5, 0.5, 0.0695], ["N", 0.6667, 0.8333, 0.0695], ["N", 0.5, 0.0, 0.0695], ["N", 0.6667, 0.3333, 0.0695], ["N", 0.8333, 0.6667, 0.0695], ["N", 0.8333, 0.1667, 0.0695], ["Ga", 0.0, 0.5, 0.1116], ["Ga", 0.1667, 0.8333, 0.1116], ["Ga", 0.0, 0.0, 0.1116], ["Ga", 0.1667, 0.3333, 0.1116], ["Ga", 0.3333, 0.6667, 0.1116], ["Ga", 0.3333, 0.1667, 0.1116], ["Ga", 0.5, 0.5, 0.1116], ["Ga", 0.6667, 0.8333, 0.1116], ["Ga", 0.5, 0.0, 0.1116], ["Ga", 0.6667, 0.3333, 0.1116], ["Ga", 0.8333, 0.6667, 0.1116], ["Ga", 0.8333, 0.1667, 0.1116], ["N", 0.1667, 0.6667, 0.1253], ["N", 0.3333, 1.0, 0.1253], ["N", 0.1667, 0.1667, 0.1253], ["N", 0.3333, 0.5, 0.1253], ["N", 0.5, 0.8333, 0.1253], ["N", 0.5, 0.3333, 0.1253], ["N", 0.6667, 0.6667, 0.1253], ["N", 0.8333, 1.0, 0.1253], ["N", 0.6667, 0.1667, 0.1253], ["N", 0.8333, 0.5, 0.1253], ["N", 0.0, 0.8333, 0.1253], ["N", 1.0, 0.3333, 0.1253], ["Ga", 0.1667, 0.6667, 0.1673], ["Ga", 0.3333, 1.0, 0.1673], ["Ga", 0.1667, 0.1667, 0.1673], ["Ga", 0.3333, 0.5, 0.1673], ["Ga", 0.5, 0.8333, 0.1673], ["Ga", 0.5, 0.3333, 0.1673], ["Ga", 0.6667, 0.6667, 0.1673], ["Ga", 0.8333, 1.0, 0.1673], ["Ga", 0.6667, 0.1667, 0.1673], ["Ga", 0.8333, 0.5, 0.1673], ["Ga", 0.0, 0.8333, 0.1673], ["Ga", 1.0, 0.3333, 0.1673], ["N", 0.0, 0.5, 0.1811], ["N", 0.1667, 0.8333, 0.1811], ["N", 0.0, 0.0, 0.1811], ["N", 0.1667, 0.3333, 0.1811], ["N", 0.3333, 0.6667, 0.1811], ["N", 0.3333, 0.1667, 0.1811], ["N", 0.5, 0.5, 0.1811], ["N", 0.6667, 0.8333, 0.1811], ["N", 0.5, 0.0, 0.1811], ["N", 0.6667, 0.3333, 0.1811], ["N", 0.8333, 0.6667, 0.1811], ["N", 0.8333, 0.1667, 0.1811], ["Ga", 0.0, 0.5, 0.2231], ["Ga", 0.1667, 0.8333, 0.2231], ["Ga", 0.0, 0.0, 0.2231], ["Ga", 0.1667, 0.3333, 0.2231], ["Ga", 0.3333, 0.6667, 0.2231], ["Ga", 0.3333, 0.1667, 0.2231], ["Ga", 0.5, 0.5, 0.2231], ["Ga", 0.6667, 0.8333, 0.2231], ["Ga", 0.5, 0.0, 0.2231], ["Ga", 0.6667, 0.3333, 0.2231], ["Ga", 0.8333, 0.6667, 0.2231], ["Ga", 0.8333, 0.1667, 0.2231], ["N", 0.1667, 0.6667, 0.2369], ["N", 0.3333, 1.0, 0.2369], ["N", 0.1667, 0.1667, 0.2369], ["N", 0.3333, 0.5, 0.2369], ["N", 0.5, 0.8333, 0.2369], ["N", 0.5, 0.3333, 0.2369], ["N", 0.6667, 0.6667, 0.2369], ["N", 0.8333, 1.0, 0.2369], ["N", 0.6667, 0.1667, 0.2369], ["N", 0.8333, 0.5, 0.2369], ["N", 0.0, 0.8333, 0.2369], ["N", 1.0, 0.3333, 0.2369], ["H", 0.3333, 1.0, 0.2588], ["H", 0.1667, 0.1667, 0.2588], ["H", 0.3333, 0.5, 0.2588], ["H", 0.5, 0.8333, 0.2588], ["H", 0.6667, 0.6667, 0.2588], ["H", 0.6667, 0.1667, 0.2588], ["H", 0.8333, 0.5, 0.2588], ["H", 0.0, 0.8333, 0.2588], ["H", 1.0, 0.3333, 0.2588], ["O", 0.1588, 0.3094, 0.9611], ["Mg", 0.5895, 0.154, 0.8758], ["La", 0.47, 0.6972, 0.7445], ["O", 0.6172, 0.3078, 0.6434], ["O", 0.4671, 0.0218, 0.8457], ["O", 0.5434, 0.0857, 0.9169], ["La", 0.4017, 0.0657, 0.6726], ["O", 0.6163, 0.8716, 0.8321], ["La", 0.7224, 0.998, 0.9201], ["O", 0.5911, 0.0839, 0.7908], ["O", 0.2675, 0.7247, 0.8426], ["O", 0.0056, 0.7535, 0.8625], ["O", 0.4711, 0.6847, 0.6953], ["La", 0.2727, 0.2358, 0.7362], ["O", 0.505, 0.2727, 0.8783], ["O", 0.9356, 0.7253, 0.7553], ["O", 0.9891, 0.0194, 0.6423], ["Mg", 0.094, 0.6029, 0.8655], ["O", 0.0456, 0.0684, 0.7507], ["O", 0.7484, 0.5106, 0.9095], ["O", 0.9732, 0.1255, 0.8475], ["O", 0.2141, 0.7494, 0.9025], ["O", 0.3041, 0.1403, 0.9613], ["La", 0.4688, 0.1965, 0.8119], ["La", 0.0611, 0.1185, 0.801], ["O", 0.4762, 0.3179, 0.7653], ["O", 0.015, 0.5183, 0.645], ["O", 0.2275, 0.0808, 0.9014], ["O", 0.4297, 0.631, 0.8048], ["O", 0.6955, 0.2839, 0.8349], ["La", 0.2554, 0.9346, 0.8675], ["O", 0.2079, 0.3761, 0.71], ["Mg", 0.9977, 0.2898, 0.8748], ["La", 0.0895, 0.0899, 0.9363], ["Mg", 0.8385, 0.382, 0.8028], ["O", 0.5005, 0.4807, 0.9605], ["O", 0.8689, 0.8643, 0.8065], ["Mg", 0.4472, 0.4605, 0.7911], ["O", 0.2143, 0.4026, 0.6412], ["La", 0.475, 0.2833, 0.9293], ["Mg", 0.8185, 0.8122, 0.7656], ["O", 0.9973, 0.5211, 0.827], ["O", 0.2059, 0.1037, 0.6906], ["O", 0.8348, 0.8612, 0.693], ["La", 0.2852, 0.2801, 0.8681], ["La", 0.689, 0.9868, 0.6705], ["La", 0.17, 0.7737, 0.7414], ["La", 0.3737, 0.865, 0.9364], ["O", 0.7001, 0.491, 0.6999], ["Mg", 0.8901, 0.0016, 0.7239], ["O", 0.0075, 0.462, 0.8967], ["O", 0.8406, 0.1837, 0.644], ["O", 0.4313, 0.8783, 0.7467], ["La", 0.0319, 0.8677, 0.6703], ["O", 0.992, 0.5038, 0.9577], ["O", 0.6486, 0.8421, 0.9602], ["O", 0.225, 0.8281, 0.6876], ["O", 0.467, 0.3969, 0.8293], ["La", 0.6909, 0.4788, 0.8574], ["O", 0.4165, 0.4813, 0.9009], ["O", 0.2253, 0.089, 0.8325], ["O", 0.8396, 0.7004, 0.9603], ["O", 0.9468, 0.2651, 0.7958], ["O", 0.2001, 0.5975, 0.7605], ["La", 0.4116, 0.8539, 0.8045], ["O", 0.326, 0.6598, 0.9604], ["La", 0.9873, 0.685, 0.9263], ["O", 0.2144, 0.8656, 0.7871], ["O", 0.8331, 0.1593, 0.9581], ["La", 0.2088, 0.4746, 0.9265], ["La", 0.076, 0.2191, 0.6718], ["O", 0.2382, 0.3415, 0.7786], ["La", 0.9935, 0.7222, 0.8083], ["O", 0.8686, 0.896, 0.9114], ["La", 0.6575, 0.0906, 0.7451], ["La", 0.6516, 0.6448, 0.6758], ["La", 0.89, 0.8882, 0.8626], ["La", 0.8055, 0.3816, 0.6766], ["O", 0.8092, 0.3429, 0.7562], ["O", 0.7759, 0.5236, 0.8017], ["O", 0.8421, 0.6773, 0.644], ["La", 0.7507, 0.1038, 0.8299], ["O", 0.1629, 0.8334, 0.9594], ["O", 0.6759, 0.683, 0.8547], ["O", 0.2281, 0.994, 0.6321], ["O", 0.032, 0.5143, 0.7056], ["Mg", 0.6496, 0.73, 0.8128], ["La", 0.1778, 0.4901, 0.8102], ["La", 0.4455, 0.667, 0.864], ["O", 0.648, 0.3079, 0.9615], ["O", 0.0944, 0.2451, 0.9048], ["La", 0.2181, 0.5997, 0.6771], ["O", 0.4963, 0.9712, 0.6411], ["O", 0.7214, 0.9105, 0.7476], ["La", 0.6353, 0.6549, 0.9298], ["O", 0.7831, 0.1746, 0.8824], ["O", 0.8887, 0.1623, 0.7067], ["O", 0.6087, 0.1288, 0.6956], ["La", 0.8143, 0.3325, 0.9279], ["O", 0.6343, 0.7937, 0.6403], ["La", 0.7205, 0.4942, 0.7521], ["O", 0.5256, 0.7938, 0.9055], ["O", 0.6258, 0.6401, 0.771], ["O", 0.1985, 0.4414, 0.8579], ["La", 0.0312, 0.3664, 0.7429]]}, "definitions": "The barrier for holes is the channel's valence edge less the insulator's, and that for electrons is the insulator's conduction edge less the channel's. By our own rule, the glass's valence edge passes over one filled level for every 20 anions, which in oxides usually puts it 0.2 to 0.7 eV under the highest, and with nitrogen can put it further. Its conduction edge passes over up to as many empty levels that are spread over fewer than ten atoms.", "run_times": ["r²SCAN and HSE06 on the channel's crystal (4 atoms): 11 s on 16 vCPUs (Intel Xeon).", "melt, quench and vibrations of the glass with PET-MAD, 6 runs (96 atoms): 672 to 782 s each on 4 vCPUs (Intel Xeon).", "r²SCAN relaxation of the glass in the DFT code, 6 runs (96 atoms): 94 to 1,003 s each on 16 vCPUs (AMD EPYC).", "levels of the glass in the DFT code, once with HSE06 and twice with dielectric-dependent PBE0, 6 runs (96 atoms): 298 to 543 s each on 16 vCPUs (AMD EPYC, Intel Xeon).", "melt and quench of the insulator on the channel with PET-MAD, 10 runs (273 atoms): 1,064 to 3,438 s each on 16 vCPUs (AMD EPYC).", "r²SCAN relaxation of the stack in the DFT code, 10 runs (363 atoms): 436 to 802 s each on 16 vCPUs (AMD EPYC, Intel Xeon)."]}